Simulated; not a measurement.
{"formula": "GdTi2O5", "space_group": "Pbam", "property": "magnetic ordering temperature, exchange couplings and magnons", "method": {"name": "r²SCAN linear response, with a classical Monte Carlo", "program": "The DFT code and UppASD 6.0.2"}, "notes": ["These values belong to the calculated collinear order, which may well not be the real one, and another order would have others.", "The spins are turned slightly, with all the electrons free to relax, and the energy is mapped on E = −Σ J e·e over pairs of unit vectors, so a positive J favours parallel spins.", "The response leaves out the U with which the crystal was relaxed.", "The model leaves out anisotropy, which can hold a collinear order against a small gain.", "The Curie–Weiss temperature is much rougher than an ordering temperature, and can have the wrong sign where couplings compete.", "A coupling's neighbours are the number of such pairs that an atom of its first site has, on average.", "An element's sites are numbered as they come in the structure.", "The remaining notes are on the crystal's structure and ground state.", "In our tests on oxides, the gap in r²SCAN with a U missed measured ones by 0.5 eV on average, and was about as often too wide as too narrow.", "r²SCAN+U can choose the wrong magnetic order, or give one to a crystal that really has none."], "caution": "Some of these results are doubtful; see the notes after them.", "values": {"neel_temperature_K": null, "mean_field_temperature_K": null, "curie_weiss_temperature_K": -8.6, "model_keeps_the_order": false, "magnon_bandwidth_meV": null, "mean_spins_with_what_they_induce_μB": {"Gd": 6.99, "Ti1": 0.65}, "chief_couplings": [{"pair": "Ti1–Ti1", "distance_Å": 2.9, "neighbours": 1, "spins": "opposed", "J_meV": -6.1}, {"pair": "Ti1–Ti1", "distance_Å": 2.96, "neighbours": 1, "spins": "opposed", "J_meV": -50.1}, {"pair": "Ti1–Ti1", "distance_Å": 5.74, "neighbours": 2, "spins": "opposed", "J_meV": 0.37}, {"pair": "Ti1–Ti1", "distance_Å": 5.74, "neighbours": 2, "spins": "opposed", "J_meV": 0.19}, {"pair": "Ti1–Ti1", "distance_Å": 5.86, "neighbours": 2, "spins": "parallel", "J_meV": 1.8}, {"pair": "Gd–Ti1", "distance_Å": 3.37, "neighbours": 1, "spins": "opposed", "J_meV": -1.8}, {"pair": "Gd–Ti1", "distance_Å": 3.37, "neighbours": 1, "spins": "parallel", "J_meV": -1.0}, {"pair": "Gd–Ti1", "distance_Å": 3.4, "neighbours": 2, "spins": "half opposed", "J_meV": -0.9}, {"pair": "Gd–Gd", "distance_Å": 3.64, "neighbours": 1, "spins": "opposed", "J_meV": -0.32}, {"pair": "Gd–Gd", "distance_Å": 4.05, "neighbours": 2, "spins": "parallel", "J_meV": -0.17}]}, "structure": {"cell": {"a": 7.611, "b": 8.592, "c": 5.857}, "sites": [["Gd", "4g", 0.1439, 0.331, 0], ["Ti", "4e", 0, 0, 0.2474], ["Ti", "4h", 0.1161, 0.6456, 0.5], ["O", "4f", 0, 0.5, 0.2822], ["O", "4g", 0.1732, 0.0593, 0], ["O", "4h", 0.1633, 0.087, 0.5], ["O", "8i", 0.1088, 0.7905, 0.2501]], "relaxed_in": "r²SCAN+U (U = 1.4 eV on Ti)", "starting_structure": "a guess, made by putting other elements into another crystal's structure, and relaxing or resizing it with learned potentials"}, "ground_state": {"method": "r²SCAN+U", "program": "dft", "energy_above_hull_meV_per_atom": 0, "magnetic_order": "antiferromagnetic", "kind_of_order_is_decided_in_this_method": false}, "notes_on_the_results": {"notes": ["In this calculation it is an insulator, with a gap of 0.16 eV. That is judged on a k-mesh, between whose points so narrow a gap may close.", "All of one atom's couplings add up to: Gd +1.40, Ti1 +59.5 meV. In such a sum each counts as positive where it favours this order. The model fades them out between 7 and 14 Å, and each sum is of the faded ones, though the chief couplings are given whole. In the model, parallel spins lie 30 meV per spin above this order, with the structure held.", "Cooled in UppASD, the model ends in a spiral or canted state, 1.2 meV per spin below this order. That gain is 7.3% of the cooled state's energy. In that state the Gd–Ti1 pairs at 3.37 Å that are parallel in this order have a mean cosine of −0.14, and the Gd–Ti1 pairs at 3.37 Å that are opposed in this order have a mean cosine of −0.13.", "In a classical Monte Carlo (UppASD) the cooled state orders at 40 K, against 242 K in mean field. Since that state isn't the collinear order that was calculated, neither of its temperatures is given as a value. Couplings from small turns may not hold so far from the calculated order, so they suggest only that turning some spins would lower it.", "The response is on a k-mesh of 72 points, with a smearing of 0.05 eV. The DFT code warned that this smearing is too wide for a gap on that mesh, so the couplings may be far from those at 0 K.", "With the same couplings, quantum spins that all had one S would have mean-field and Curie–Weiss temperatures (S + 1)/S times as large as these classical ones. But the model's moments differ in size, and if the real spins do too, no such factor holds.", "The remaining notes are on the crystal's structure and ground state.", "The magnetic order is undecided, since the lowest states are too close to rank with confidence."]}, "run_times": {"this_property": ["r²SCAN single point (32 atoms, 48 k-points, spin-polarised, light settings): 2.1 min on 16 vCPUs (Intel Xeon).", "r²SCAN single point with exchange couplings (32 atoms, 72 k-points, spin-polarised): 15 min on 16 vCPUs (Intel Xeon).", "UppASD, classical Heisenberg Monte Carlo temperature scan with the model's ground state (8 spins and 970 couplings per cell, supercells of some thousands of spins): 2.1 min on 2 vCPUs (AMD EPYC).", "Together these used 4.7 vCPU-hours."]}}